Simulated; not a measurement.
{"formula": "TiCoBi", "space_group": "F-43m", "property": "Raman spectrum", "method": {"name": "harmonic modes at Γ, from force constants, Born charges and Raman tensors by perturbation theory in r²SCAN, with Placzek's formula for a powder's areas at 532 nm and 300 K, off resonance", "program": "The DFT code, with our own scripts for the modes, their symmetries and their areas", "known_error": "In our tests on 40 insulators, half of 110 measured Raman lines were met within 1.4%, and nine in ten within 7%; the line of largest area was the one that is measured strongest in 8 of 10 crystals (whose spectra we took from memory), and no efficiency was set against a measured one."}, "notes": ["Strongest means of largest area. Widths aren't calculated, and a narrow line may stand taller.", "The vibrations are calculated without spin–orbit coupling, which can shift them with such heavy atoms.", "Stability away from Γ wasn't calculated.", "The remaining notes are on the crystal's structure and ground state.", "r²SCAN puts the magnetic metals Cr, Fe and Co too low in energy beside many of their compounds, so one that has been made can seem unstable, most of all where that element is among its competing phases."], "caution": "Some of these results are doubtful; see the notes after them.", "values": {"lines_allowed_by_symmetry": 2, "strongest_line_cm-1": 239, "strongest_line_percent_of_area": 83, "strongest_line_efficiency_1e-9_per_cm_per_sr": 12000, "total_efficiency_1e-9_per_cm_per_sr": 14000, "lines": [{"frequency_cm-1": 205, "symmetry": "T2", "area_percent_of_strongest": 20, "kinetic_energy_and_motion": "Ti 46%, Bi 33%, Co 22%"}, {"frequency_cm-1": 239, "symmetry": "T2", "area_percent_of_strongest": 100, "kinetic_energy_and_motion": "Co 60%, Ti 39%"}], "optical_modes_by_where_symmetry_allows_them": {"Raman and infrared": "2T2"}, "mean_electronic_permittivity": 20.41}, "structure": {"cell": {"a": 5.987}, "sites": [["Ti", "4a", 0, 0, 0], ["Co", "4c", 0.25, 0.25, 0.25], ["Bi", "4b", 0.5, 0.5, 0.5]], "relaxed_in": "r²SCAN", "starting_structure": "a calculated one, made by putting other elements into a structure from the Materials Project or the Crystallography Open Database and relaxing it with the learned potential PET-OMat"}, "ground_state": {"method": "r²SCAN", "program": "dft", "energy_above_hull_meV_per_atom": 1, "magnetic_order": "none"}, "notes_on_the_results": {"notes": ["With a least direct gap of only 1.76 eV in r²SCAN, the Raman strengths are rough, and in our test a gap of 1.2 eV gave ZnO the wrong strongest line. They grow fast as a gap narrows, so any error in the gap shows in them, and a laser of 2.33 eV that is near the real gap, or above it, gives other strengths, by resonance.", "Polar modes are given at their transverse frequencies, with only the Raman area that is scattered within about 15 cm⁻¹ of those. Their longitudinal and oblique waves scatter at other frequencies, up to 299 cm⁻¹, and are left out of the lines, the total and the shares.", "The remaining notes are on the crystal's structure and ground state.", "Spin–orbit coupling narrows the gap in r²SCAN little, if at all. In our tests on such compounds of Pb, Bi or Po, that gap was typically 20 to 30% narrower than HSE06's, which may itself be too wide."]}, "run_times": {"this_property": ["r²SCAN DFPT Γ-point phonons, permittivity and Born charges with their ground state (3 atoms, 7×7×7 k-mesh, further k-points of its own for the field's response): 29 s on 4 vCPUs (Intel Xeon).", "r²SCAN DFPT Raman tensors and χ⁽²⁾ with their ground state (3 atoms, 6×6×6 k-mesh, 8×8×8 k-mesh for the density and further k-points of its own for the field's response): 27 s on 16 vCPUs (Intel Xeon).", "Together these used 9.1 vCPU-minutes."]}}